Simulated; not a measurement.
{"formula": "BaYPdTe3", "space_group": "Cmcm", "property": "electric field gradients and quadrupole couplings", "method": {"name": "r²SCAN+rVV10", "program": "our DFT code", "known_error": "In our tests on 74 crystals, 83 quadrupole couplings of various elements lay typically 10% from the measured ones, and within 25% four times in five, though small ones can be far off."}, "notes": ["The gradients are for atoms at rest. Vzz is the tensor's principal value of largest size. A coupling is the size of eQVzz/h, for the isotope's tabulated quadrupole moment Q (Stone, IAEA, INDC(NDS)-0833, 2021). A site's number counts its element's sites in the structure's order.", "Spin–orbit coupling is left out, which can move the gradients at and beside Te. In our tests it moved some heavy elements' by next to nothing, and Bi's in Bi₂Se₃ by over half.", "The gradient at Pd is what is left of large parts that cancel. In our repeats of gradients over 0.3 × 10²¹ V/m² that passed our other checks, our DFT code's and VASP's sizes differed by over a quarter at 3 of 36 sites of Pd and 12 of 55 of Pt."], "caution": "Some of these results are doubtful; see the notes after them.", "structure": {"cell": {"a": 4.357, "b": 15.013, "c": 11.252}, "sites": [["Ba", "4c", 0, 0.2472, 0.25], ["Y", "4a", 0, 0, 0], ["Pd", "4c", 0, 0.5292, 0.25], ["Te", "4c", 0, 0.9261, 0.25], ["Te", "8f", 0, 0.3603, 0.5561]], "relaxed_in": "r²SCAN+rVV10", "starting_structure": "a calculated one from the Alexandria database"}, "values": {"sites": {"Ba": {"Vzz_1e21_V_per_m2": -1.75, "asymmetry": 0.51, "Vzz_axis": "along a", "isotope": "137Ba", "quadrupole_coupling_size_MHz": 9.97, "highest_NQR_line_MHz": 5.19}, "Y": {"Vzz_1e21_V_per_m2": -1.09, "asymmetry": 0.71}, "Pd": {"Vzz_1e21_V_per_m2": -3.87, "asymmetry": 0.09, "isotope": "105Pd", "quadrupole_coupling_size_MHz": 61.8, "highest_NQR_line_MHz": 18.5}, "Te1": {"Vzz_1e21_V_per_m2": 20.8, "asymmetry": 0.2}, "Te2": {"Vzz_1e21_V_per_m2": 16.1, "asymmetry": 0.37}}}, "ground_state": {"method": "r²SCAN+rVV10", "program": "our DFT code", "energy_above_hull_meV_per_atom": 57, "magnetic_order": "none"}, "notes_on_the_results": {"notes": ["At Y, Pd, Te1 and Te2, a coarser mesh of k-points may change the gradient by up to a quarter, or by 0.04 × 10²¹ V/m² where it is small."]}, "run_times": {"this_property": ["Our DFT code, r²SCAN+rVV10 single point with electric field gradients, 2 runs (12 atoms): 23 s (288 k-points) and 24 s (576 k-points) on 16 vCPUs."]}}